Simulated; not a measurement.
{"formula": "In3AlAs4", "space_group": "P-43m", "property": "a dopant's or impurity's charge states, levels and formation energy", "of": {"defect": "interstitial C"}, "series": ["Guests between the atoms in In3AlAs4 (P-43m)", "C between the atoms in different crystals"], "results": {"r²SCAN+rVV10": {"method": {"name": "r²SCAN+rVV10 supercell at one k-point, searched from several starting structures in PBEsol, corrected for its size, and set against HSE06's band edges, with the energies of the states that are stable or nearly so from a larger supercell of 96 atoms at four k-points", "program": "VASP 6.6.1 for the supercells and the alignment of the band edges, and our DFT code for the host's permittivities, gap in HSE06 and competing phases, with our own scripts for the search, the relaxations and the size correction", "known_error": "As it's run here, against 10 measured levels of interstitials (all in Si or Ge), this method was 0.08 eV off on average, or 7% of the gap (18% at worst), where guessing mid-gap is 27% off. Any that it didn't find in the gap (2) count as at its edge. That passed our mark. The tests of the method as it's run here weren't blind: the calculation, and our rules for which values count, were refined after results on those cases had been seen, though nothing was fitted to them. Formation energies were checked only for 8 interstitial 3d metals in Si, and were 0.43 eV (16%) from measured ones on average, and mostly too low.", "formation_energies": "They are VASP's, all shifted by under 0.01 eV, which is our DFT code's difference from it on single points at a charge of +1, each with its own elements. That is because VASP's PAW files here are lighter."}, "values": {"host_band_gap_in_HSE06_eV": 1.04, "stable_charges": [2, 1, 0], "transition_levels": [{"charges": "+2/+1", "above_valence_band_eV": 0.12, "below_conduction_band_eV": 0.91}, {"charges": "+1/0", "above_valence_band_eV": 0.63, "below_conduction_band_eV": 0.41}], "formation_energy_with_fermi_level_at_valence_band_top_eV": {"+3": 4.69, "+2": 3.77, "+1": 3.9, "0": 4.53, "-1": 5.7, "-2": 7.53}, "formation_energy_with_fermi_level_in_mid_gap_eV": 4.41, "growth_for_these_energies": {"favours_the_defect": "most", "chemical_potentials_from_elements_at_0_K_eV": {"C": 0.0}, "in_equilibrium_with": ["elemental C"]}, "unpaired_electrons": {"+2": 0, "+1": 1, "0": 2}, "capture_of_a_carrier": {"check_of_the_relaxation_energy": {"method": "r²SCAN+rVV10 in VASP, on its own structures, corrected for each cell's size", "in_the_first_supercell_at_one_k_point_eV": 0.42, "in_96_atoms_with_four_k_points_eV": 0.37}, "charge_before": 0, "captures": "hole", "zero_phonon_line_eV": 0.63, "relaxation_energy_eV": 0.42, "mean_phonon_energy_meV": null, "huang_rhys_factor": null, "classical_barrier_to_nonradiative_capture_eV": null, "emission_peak_if_radiative_eV": null, "emission_width_at_300_K_eV": null}}, "bader_charges": {"method": "Bader's partition of r²SCAN+rVV10's density in our DFT code, on VASP's structures and spins, in units of e. They are usually much smaller than formal charges.", "by_the_cell's_charge": {"+2": {"guest": -1.38, "nearest_neighbours": [{"element": "Al", "count": 1, "mean_charge": 2.13, "in_the_perfect_crystal": 2.08}, {"element": "As", "count": 2, "mean_charge": -0.12, "in_the_perfect_crystal": -1.15}]}, "+1": {"guest": -1.45, "nearest_neighbours": [{"element": "Al", "count": 1, "mean_charge": 2.14, "in_the_perfect_crystal": 2.08}, {"element": "As", "count": 2, "mean_charge": -0.19, "in_the_perfect_crystal": -1.15}]}, "0": {"guest": -1.45, "nearest_neighbours": [{"element": "Al", "count": 1, "mean_charge": 2.19, "in_the_perfect_crystal": 2.08}, {"element": "As", "count": 1, "mean_charge": -0.1, "in_the_perfect_crystal": -1.15}]}}}, "second_code": {"method": "Our DFT code repeated the stable states in r²SCAN+rVV10 as single points on VASP's structures and spins, with its own PAW files and its own energies of the elements. It then searched each for a lower electronic state, with the spin free and the atoms held. The structures, the band edges, any change in a larger supercell and any hydrogen-like estimate are taken from the first calculation, so those aren't checked.", "levels_above_valence_band": {"(+2/+1)": {"VASP_eV": 0.12, "dft_eV": 0.14, "difference_as_percent_of_the_gap": 1.7}, "(+1/0)": {"VASP_eV": 0.63, "dft_eV": 0.64, "difference_as_percent_of_the_gap": 1.1}}, "formation_energy_from_the_elements_in_mid_gap": {"VASP_eV": 4.41, "dft_eV": 4.41, "difference_as_percent": 0.1}, "search_by_charge": {"+2": "It found no state more than 0.05 eV lower.", "+1": "It found no state more than 0.05 eV lower.", "0": "It found no state more than 0.05 eV lower."}}, "g0w0": {"method": "Our DFT code ran G₀W₀ from r²SCAN, without spin–orbit coupling, on the host's own cell, with a k-mesh of 3×3×3, and on the defect's closed shells, with the supercell's 48 sites and one k-point. A closed shell's quasiparticle gives the level with the atoms held, and our own code corrects that for the cell's size, taking its charge as a point. VASP's energy of the relaxation that follows is added where an electron leaves, and subtracted where one arrives. A level that takes several electrons at once is the mean of its steps. These levels weren't converged in the cell's size or checked against measurements, and a d or f level can depend strongly on the functional from which G₀W₀ starts.", "host's_gap_eV": 1.07, "levels": {"(+2/+1)": {"r²SCAN+rVV10's_level_as_percent_of_HSE06's_gap": 12, "G₀W₀'s_level_above_its_valence_band_eV": 0.31, "as_percent_of_its_gap": 29, "steps": [{"from_charge": 2, "to_charge": 1, "G₀W₀'s_level_with_the_atoms_held_eV": 0.41, "r²SCAN+rVV10's_relaxation_energy_eV": 0.13, "change_in_a_larger_supercell_eV": 0.03}]}}}}, "HSE06": {"method": {"name": "HSE06 supercell at one k-point, with the atoms relaxed from where r²SCAN+rVV10 left them after a search in PBEsol, and corrected for its size, with r²SCAN+rVV10's changes of energy in a larger supercell of 96 atoms at four k-points", "program": "Our DFT code, after the semilocal runs in VASP 6.6.1, with our own scripts for the search, the relaxations and the size correction", "known_error": "As it's run here, against 9 measured levels of interstitials (all in Si or Ge), this method was 0.13 eV off on average, or 12% of the gap (28% at worst), where guessing mid-gap is 26% off. Any that it didn't find in the gap (2) count as at its edge. That missed our pass mark, since it lacked over a fifth of the levels. It gave no value for 1 more. The tests of the method as it's run here weren't blind: the calculation, and our rules for which values count, were refined after results on those cases had been seen, though nothing was fitted to them."}, "values": {"host_band_gap_eV": 1.04, "stable_charges": [2, 1, 0], "transition_levels": [{"charges": "+2/+1", "above_valence_band_eV": 0.09, "below_conduction_band_eV": 0.94}, {"charges": "+1/0", "above_valence_band_eV": 0.77, "below_conduction_band_eV": 0.26}], "capture_of_a_carrier": {"check_of_the_relaxation_energy": {"method": "r²SCAN+rVV10 in VASP, on its own structures, corrected for each cell's size", "in_the_first_supercell_at_one_k_point_eV": 0.42, "in_96_atoms_with_four_k_points_eV": 0.37}, "charge_before": 0, "captures": "hole", "zero_phonon_line_eV": 0.77, "relaxation_energy_eV": 0.58, "mean_phonon_energy_meV": null, "huang_rhys_factor": null, "classical_barrier_to_nonradiative_capture_eV": null, "emission_peak_if_radiative_eV": null, "emission_width_at_300_K_eV": null}}}, "DD-RSH-CAM": {"method": {"name": "DD-RSH-CAM supercell at one k-point, with the atoms relaxed from where r²SCAN+rVV10 left them after a search in PBEsol, and corrected for its size, with r²SCAN+rVV10's changes of energy in a larger supercell of 96 atoms at four k-points", "program": "Our DFT code, after the semilocal runs in VASP 6.6.1, with our own scripts for the search, the relaxations and the size correction", "known_error": "As it's run here, against 9 measured levels of interstitials (all in Si or Ge), this method was 0.23 eV off on average, or 20% of the gap (54% at worst), and mostly too high, where guessing mid-gap is 26% off. Any that it didn't find in the gap (2) count as at its edge. That missed our pass mark, since it lacked over a fifth of the levels. It gave no value for 1 more. The tests of the method as it's run here weren't blind: the calculation, and our rules for which values count, were refined after results on those cases had been seen, though nothing was fitted to them."}, "values": {"host_band_gap_eV": 1.15, "stable_charges": [2, 1, 0], "transition_levels": [{"charges": "+2/+1", "above_valence_band_eV": 0.13, "below_conduction_band_eV": 1.02}, {"charges": "+1/0", "above_valence_band_eV": 0.82, "below_conduction_band_eV": 0.34}], "capture_of_a_carrier": {"check_of_the_relaxation_energy": {"method": "r²SCAN+rVV10 in VASP, on its own structures, corrected for each cell's size", "in_the_first_supercell_at_one_k_point_eV": 0.42, "in_96_atoms_with_four_k_points_eV": 0.37}, "charge_before": 0, "captures": "hole", "zero_phonon_line_eV": 0.82, "relaxation_energy_eV": 0.59, "mean_phonon_energy_meV": null, "huang_rhys_factor": null, "classical_barrier_to_nonradiative_capture_eV": null, "emission_peak_if_radiative_eV": null, "emission_width_at_300_K_eV": null}}}}, "agreement": "The functionals r²SCAN+rVV10, HSE06 and DD-RSH-CAM agree that this defect can turn positive (a donor level), and that it is stable at a charge of +2, +1 and 0. A level counts here however deep it is, and needn't dope the crystal. Of the levels that can be compared, (+1/0) differs most: r²SCAN+rVV10, HSE06 and DD-RSH-CAM put it 61%, 74% and 71% of the way up their gaps, and differ by 13% of the gap. These results aren't independent: the hybrids start from r²SCAN+rVV10's structures and spins, or from each other's, and try no other charge, and r²SCAN+rVV10 takes HSE06's band edges.", "formation_energy_from_the_elements_in_mid_gap": {"about": "The guest comes from its element at 0 K, and any atom that it replaces returns to its own, so no compound limits their chemical potentials. The Fermi level is in the middle of HSE06's gap, and each method has its own lowest charge there. The elements have r²SCAN's structures and magnetic orders in each method, but for weak moments and moves worth under 0.05 eV, and any change that r²SCAN found in a larger supercell is added in each. Unless it's noted otherwise, the r²SCAN and rev-vdW-DF2 values are VASP's, shifted by our DFT code's difference from it on single points in r²SCAN. The HSE06 value comes from the same code and supercells as its levels, with no dispersion forces. The rev-vdW-DF2 value comes from single points in VASP on r²SCAN's structures and spins, at each charge within 0.5 eV of the lowest in r²SCAN. HSE06's and rev-vdW-DF2's formation energies haven't been checked against measurements.", "r²SCAN+rVV10": {"program": "VASP, shifted towards our DFT code", "charge": 1, "energy_eV": 4.41}, "HSE06": {"program": "our DFT code", "charge": 1, "energy_eV": 4.56, "by_charge_with_fermi_level_at_valence_band_top_eV": {"+2": 3.95, "+1": 4.04, "0": 4.82}}, "rev-vdW-DF2": {"program": "VASP, shifted towards our DFT code", "charge": 1, "energy_eV": 4.33}, "agreement": {"on_the_sign": "they agree", "spread_eV": 0.23, "spread_as_percent_of_the_mean_size": 5}}, "explaining_quantities": {"about": "These are for the first supercell, and the charges that came out stable, except those whose energy is only an estimate. Each functional relaxes from the last one's structure, and stops once it's predicted to gain under 8 meV more (16 in r²SCAN, after its first step), so distances may be a few hundredths of an Å off its own minimum, or still the last one's. One k-point can split bonds that should be equal, by as much as 6% for a soft centre in a narrow gap, and so a splitting of that size doesn't show a real distortion. A guest's move off its site may be false too. Orbitals are Kohn–Sham ones at the supercell's one k-point, which misses the band edges, and count from that functional's own valence-band top with no correction for the cell's charge, so they aren't transition levels. The nearest atoms needn't all be bonded.", "host_band_edges_on_r²SCAN+rVV10's_structure_with_the_mean_potentials_aligned": {"r²SCAN+rVV10": {"valence_band_top_eV": 0.0, "conduction_band_bottom_eV": 0.74}, "HSE06": {"valence_band_top_eV": -0.17, "conduction_band_bottom_eV": 0.87}}, "host_static_permittivity_in_r²SCAN_principal_values": [13.6, 13.6, 13.6], "r²SCAN+rVV10": {"moments_and_shares": "within VASP's atomic spheres", "by_charge": {"+2": {"nearest_atoms_Å": {"As": [1.89, 1.89, 3.55], "Al": [1.91]}, "largest_move_of_a_host_atom_Å": 0.89, "the_cell's_moment_μB": 0, "highest_filled_orbital": {"eV": -0.44, "percent_on_the_guest": 4}, "lowest_empty_orbital": {"eV": 0.43, "percent_on_the_guest": 31}}, "+1": {"nearest_atoms_Å": {"Al": [1.89], "As": [1.91, 1.91, 3.56]}, "largest_move_of_a_host_atom_Å": 0.83, "the_cell's_moment_μB": 1, "moment_on_the_guest_μB": 0.34, "highest_filled_orbital": {"eV": 0.13, "percent_on_the_guest": 26}, "lowest_empty_orbital": {"eV": 1.25, "percent_on_the_guest": 34}}, "0": {"nearest_atoms_Å": {"As": [1.85, 3.5], "Al": [1.92], "In": [2.29]}, "largest_move_of_a_host_atom_Å": 1.03, "the_cell's_moment_μB": 2, "moment_on_the_guest_μB": 0.51, "highest_filled_orbital": {"eV": 0.34, "percent_on_the_guest": 19}, "lowest_empty_orbital": {"eV": 1.16, "percent_on_the_guest": 16}}}}, "HSE06": {"moments_and_shares": "Hirshfeld's and Voronoi's, in our DFT code", "by_charge": {"+2": {"nearest_atoms_Å": {"As": [1.89, 1.89, 3.54], "Al": [1.91]}, "largest_move_of_a_host_atom_Å": 0.9, "the_cell's_moment_μB": 0, "highest_filled_orbital": {"eV": -0.49, "percent_on_the_guest": 4}, "lowest_empty_orbital": {"eV": 0.77, "percent_on_the_guest": 32}}, "+1": {"nearest_atoms_Å": {"Al": [1.89], "As": [1.91, 1.91, 3.55]}, "largest_move_of_a_host_atom_Å": 0.84, "the_cell's_moment_μB": 1, "moment_on_the_guest_μB": 0.5, "highest_filled_orbital": {"eV": 0.08, "percent_on_the_guest": 25}, "lowest_empty_orbital": {"eV": 1.58, "percent_on_the_guest": 38}}, "0": {"nearest_atoms_Å": {"As": [1.84, 3.49], "Al": [1.92], "In": [2.28]}, "largest_move_of_a_host_atom_Å": 1.01, "the_cell's_moment_μB": 2, "moment_on_the_guest_μB": 0.79, "highest_filled_orbital": {"eV": 0.27, "percent_on_the_guest": 17}, "lowest_empty_orbital": {"eV": 1.56, "percent_on_the_guest": 16}}}}, "DD-RSH-CAM": {"moments_and_shares": "Hirshfeld's and Voronoi's, in our DFT code", "by_charge": {"+2": {"nearest_atoms_Å": {"As": [1.88, 1.89, 3.54], "Al": [1.91]}, "largest_move_of_a_host_atom_Å": 0.9, "the_cell's_moment_μB": 0, "highest_filled_orbital": {"eV": -0.49, "percent_on_the_guest": 3}, "lowest_empty_orbital": {"eV": 0.86, "percent_on_the_guest": 32}}, "+1": {"no_atom_moved_in_this_functional": true, "nearest_atoms_Å": {"Al": [1.89], "As": [1.91, 1.91, 3.56]}, "largest_move_of_a_host_atom_Å": 0.83, "the_cell's_moment_μB": 1, "moment_on_the_guest_μB": 0.51, "highest_filled_orbital": {"eV": 0.05, "percent_on_the_guest": 24}, "lowest_empty_orbital": {"eV": 1.68, "percent_on_the_guest": 37}}, "0": {"nearest_atoms_Å": {"As": [1.84, 3.49], "Al": [1.92], "In": [2.29]}, "largest_move_of_a_host_atom_Å": 1.01, "the_cell's_moment_μB": 2, "moment_on_the_guest_μB": 0.82, "highest_filled_orbital": {"eV": 0.27, "percent_on_the_guest": 16}, "lowest_empty_orbital": {"eV": 1.61, "percent_on_the_guest": 16}}}}}, "structure": {"host": {"relaxed_in": "r²SCAN+rVV10", "relaxed_by": "our DFT code", "cell": {"a": 5.973}, "sites": [["In", "3c", 0, 0.5, 0.5], ["Al", "1a", 0, 0, 0], ["As", "4e", 0.2392, 0.2392, 0.2392]], "starting_structure": "an ordered model of a disordered alloy, made by putting other elements into a structure from the Materials Project or the Crystallography Open Database and relaxing it with the learned potential PET-OMat"}, "defect_in_r²SCAN+rVV10": {"supercell_vectors_Å": [[-5.973, -5.973, 5.973], [-5.973, 5.973, 5.973], [-5.973, 0.0, -11.945]], "the_16_nearest_atoms_from_the_guest_by_charge_Å": {"+2": [["As", 0.75, 1.23, 1.21], ["As", 0.67, -1.26, -1.24], ["Al", -1.91, 0.0, 0.0], ["As", -2.78, -1.57, 1.56], ["As", -2.82, 1.56, -1.53], ["In", 2.19, 0.07, -3.04], ["In", 2.21, -0.12, 3.05], ["In", 2.2, 3.06, -0.15], ["In", 2.22, -3.07, 0.03], ["In", -0.94, 2.79, 2.76], ["In", -1.1, -2.79, -2.77], ["In", -0.9, -2.89, 2.86], ["As", 3.68, -1.45, 1.39], ["As", 3.72, 1.47, -1.51], ["In", -1.06, 2.94, -2.93], ["As", 0.34, 1.32, -4.42]], "+1": [["Al", -1.89, -0.01, -0.01], ["As", 0.75, 1.26, 1.22], ["As", 0.67, -1.28, -1.25], ["As", -2.8, -1.58, 1.53], ["As", -2.85, 1.55, -1.53], ["In", 2.13, -0.08, 3.02], ["In", 2.12, 0.03, -3.03], ["In", 2.13, 3.05, -0.14], ["In", 2.15, -3.08, -0.01], ["In", -0.95, 2.77, 2.74], ["In", -1.1, -2.78, -2.75], ["As", 3.62, -1.47, 1.39], ["In", -0.93, -2.91, 2.86], ["As", 3.67, 1.47, -1.53], ["In", -1.1, 2.93, -2.93], ["As", 0.3, 1.31, -4.43]], "0": [["As", 1.69, 0.49, 0.57], ["Al", -0.78, -1.27, -1.21], ["In", -0.77, 1.5, 1.54], ["As", -2.11, 0.06, -2.79], ["As", -2.1, -2.85, 0.15], ["In", 2.68, 1.82, -1.44], ["In", 2.7, -1.53, 1.87], ["As", -2.09, 3.23, 0.12], ["As", 0.78, -2.71, -2.62], ["As", -2.06, 0.03, 3.26], ["In", -3.59, 1.63, -1.33], ["As", 0.8, 3.13, -2.69], ["In", -3.63, -1.41, 1.71], ["As", 0.87, -2.8, 3.21], ["As", 0.79, 3.09, 3.13], ["In", -0.62, 1.59, -4.28]]}}}, "notes": {"on all the methods": ["Charges from +4 to −2 were calculated, in a supercell of 48 atoms whose images lie 10.3 Å apart. There, at one mean-value k-point, away from Γ, VASP relaxed 127 defect structures with PBEsol, and then, with r²SCAN+rVV10, the best at each charge that the defect held. A relaxation stops, often at its first step in the second functional, once it is predicted to gain under 4 meV more in the first or 8 meV in the second (16 after its first step), and that gain is counted. One that runs out of steps may have up to 50 meV left. The size correction (after Kumagai and Oba) uses a static permittivity of 13.6. Of the structures in PBEsol, 48 began from random places, at charges of +2, +1, 0 and −1. Where PBEsol left other forms near the best there, the lowest few were relaxed in r²SCAN+rVV10 too. Last, seven in PBEsol began from the best structure of a nearby charge. That stage, with its finds carried to nearby charges, lowered the first supercell's own state by 0.09 eV at 0 and 0.16 eV at −1.", "That near the valence-band top, and at so high a charge, (+2/+1) may not lie in the gap at all, given the error of the correction for the cell's size.", "Only its likeliest places and some random ones were calculated, so a lower one may have been missed.", "A guest that takes a host atom's site, and leaves that atom between the others, can count as this defect too, but the search often misses such forms. The values aren't compared with those of the two as separate defects, which may cost less.", "Only the nearest neighbours are listed, so longer bonds may be left out.", "Every value leaves out spin–orbit coupling, which in r²SCAN+rVV10 narrows the host's gap by 0.10 eV (14%).", "The host was relaxed with its symmetry kept. On a coarser k-mesh that both codes took, VASP's gap with the supercell's PAW files differs from our DFT code's in HSE06 by −0.013 eV (−1.3%), and in DD-RSH-CAM by −0.074 eV (−6.4%). The conduction-band bottom is set by our DFT code's gap, so depths below it from VASP's cells would change by as much against VASP's own.", "DD-RSH-CAM's share of exact exchange comes from the electronic permittivity in r²SCAN, and wasn't made self-consistent. Fitted to the screening in the random-phase approximation on r²SCAN's bands, its inverse range is 1.17 Å⁻¹.", "The search can still miss a lower structure. In 91 settled defects of a random sample, twelve further random starting structures at each charge that they held lowered the least energy at some Fermi level by over 0.1 eV in 11, in r²SCAN's first supercell. The median of those falls was 0.4 eV (17% of the gap), and the largest 1.9 eV. Counting unstable charges too, 27 of 424 states fell by over 0.1 eV. This record's values include no such further random structures.", "At a charge of 0 and −1, the stage with random starts replaced the search's earlier state, for a gain of under 0.5 eV. That earlier state didn't go on to any larger supercell or hybrid, where it could be the lower. ", "To scale any error here, 0.1 eV is 9.6% of this crystal's gap in HSE06. The tests and other runs of ours that the methods' notes cite mostly used earlier builds of the programs."], "on r²SCAN+rVV10": ["Aligned by the mean electrostatic potential, HSE06's valence-band top lies 0.17 eV below r²SCAN+rVV10's, and its conduction-band bottom 0.12 eV above r²SCAN+rVV10's, whose gap is 0.74 eV with the supercell's settings. Unless it is said below, a deep level stays put while those edges move, so its depth changes by that edge's shift.", "With r²SCAN+rVV10, VASP also relaxed the states that are stable or nearly so in a larger supercell, of 96 atoms whose images lie 14.6 Å apart, and corrected them likewise. That changed their energies by −0.05 eV at +2, −0.02 eV at +1, −0.07 eV at 0 and −0.06 eV at −1. In that cell they and the perfect crystal were last relaxed with four k-points in place of one, which by itself changed their energies by up to 0.07 eV. The results include those changes, while the structures and the relaxation that follows a capture are the first cell's. Any other charge takes the change of the nearest one that was repeated. Counting from the valence-band top, the first cell alone gave (+2/+1) at 0.09 eV; (+1/0) at 0.68 eV.", "No negative state was found to be stable in the gap (though the crossing (0/−1) lies only 0.14 eV inside the conduction band).", "At a charge of +2, it has 2 As at 1.89 Å and 1 Al at 1.91 Å, and one Al atom has moved 0.9 Å away from it. At a charge of +1, with one unpaired electron and 60% of the atoms' spin on one C, it has 1 Al at 1.89 Å and 2 As at 1.91 Å, and one Al atom has moved 0.8 Å away from it. At a charge of 0, with two unpaired electrons and 49% of the atoms' spin on one C, it has 1 As at 1.85 Å and 1 Al at 1.92 Å, and one As atom has moved 1.0 Å away from it.", "At a charge of 0 the defect can capture a hole from the valence-band top, which frees 0.63 eV. The atoms then rearrange, by 15.3 amu^½ Å in mass-weighted distance, and give 0.42 eV to phonons, so the emission peaks at 0.21 eV. Of that relaxation, 0.03 eV is the correction for the cell's size, mostly for the ions' polarisation beyond it. The motion and its forces are only those within the cell. An atom moves by 1.5 Å or more, even to the nearest copy of the final structure. Any error in HSE06's gap passes into these energies. So this capture's relaxation probably includes a step from one well to another, which one pair of parabolas doesn't describe, and no phonon energy, Huang–Rhys factor, barrier or width is given. By these energies so much of what the capture frees goes to phonons that it would hardly give light, so its peak is only for information. In our tests of an earlier version of this method in GaN, emission peaks were 0.15 to 0.9 eV too low, or 4 to 26% of its gap.", "With the Fermi level at the valence-band top, the formation energy is 5.29 eV at a charge of +4. By these runs that charge is never stable, and in a larger cell the defect may not keep it.", "At a charge of +3, where it isn't stable, the last carriers may be the band's own, which only so small a cell holds near the defect. The level (+2/+1) lies inside r²SCAN's own valence band, and would leave the gap if it moved with that edge to HSE06's.", "The chemical potentials rest on energies at 0 K in r²SCAN+rVV10, by our DFT code, of the elements, the host and any competing phases, each relaxed within its symmetry and searched for lower magnetic states in small cells. Those phases were picked from lists of known and predicted crystals by earlier calculations and learned potentials' estimates, so one may have been missed. Unmeasured cells that seem to be only the host with a little of the guest weren't counted."], "on HSE06": ["Our DFT code then relaxed the perfect cell and eight of the defect's structures in HSE06, on the same lattice but without dispersion forces. The perfect cell's atoms hardly moved. The valence-band top and the gap of 1.04 eV are HSE06's by our DFT code for the crystal's own cell, whose atoms were relaxed likewise, but on a k-mesh and with its symmetry kept. That hardly changed the gap.", "At each structure's end our DFT code searched for a lower electronic state, with the net spin free. The atoms were held in that search, so it can miss a state that is lower only once they have moved. For the states that count it found none more than 0.03 eV lower.", "With r²SCAN+rVV10, VASP also relaxed the states that are stable or nearly so in a larger supercell, of 96 atoms whose images lie 14.6 Å apart, and corrected them likewise. That changed their energies by −0.05 eV at +2, −0.02 eV at +1, −0.07 eV at 0 and −0.06 eV at −1. In that cell they and the perfect crystal were last relaxed with four k-points in place of one, which by itself changed their energies by up to 0.07 eV. HSE06 wasn't run in that cell, and its energies at those charges are given the same changes. Any other charge takes the change of the nearest one that was repeated.", "As the Fermi level rises through the gap, the defect's charge goes from +2 to +1, then 0. (+2/+1) lies 0.09 eV above the valence-band top and 0.94 eV below the conduction-band bottom. (+1/0) lies 0.77 eV above the valence-band top and 0.26 eV below the conduction-band bottom. No negative state was found to be stable in the gap (though the crossing (0/−1) lies only 0.14 eV inside the conduction band).", "Counting from the valence-band top, the study from r²SCAN+rVV10's energies, in the same gap, has (+2/+1) at 0.12 eV; (+1/0) at 0.63 eV.", "At a charge of +2, it has 2 As at 1.89 Å and 1 Al at 1.91 Å, and one Al atom has moved 0.9 Å away from it. At a charge of +1, with one unpaired electron and 50% of the atoms' spin on one C, it has 1 Al at 1.89 Å and 2 As at 1.91 Å, and one Al atom has moved 0.8 Å away from it. At a charge of 0, with two unpaired electrons and 62% of the atoms' spin on one C and one As, it has 1 As at 1.84 Å and 1 Al at 1.92 Å, and one As atom has moved 1.0 Å away from it.", "The defect's own relaxation in HSE06 gained 0.04 eV at +4, 0.02 eV at +3, 0.01 eV at +2, 0.01 eV at +1, 0.01 eV at 0, 0.01 eV at −1 and 0.02 eV at −2.", "At a charge of 0 the defect can capture a hole from the valence-band top, which frees 0.77 eV. The atoms then rearrange, by 15.0 amu^½ Å in mass-weighted distance, and give 0.58 eV to phonons, so the emission peaks at 0.19 eV. Of that relaxation, 0.04 eV is the correction for the cell's size, mostly for the ions' polarisation beyond it. The motion and its forces are only those within the cell. An atom moves by 1.5 Å or more, even to the nearest copy of the final structure. Any error in HSE06's gap passes into these energies. So this capture's relaxation probably includes a step from one well to another, which one pair of parabolas doesn't describe, and no phonon energy, Huang–Rhys factor, barrier or width is given. By these energies so much of what the capture frees goes to phonons that it would hardly give light, so its peak is only for information. This hybrid's light, as it's calculated here, wasn't checked against measurement.", "The search can miss holes that are trapped on separate anions, and the hybrid was given a further start for them only where its notes say so, on one choice of atoms. So a state with several holes may lie lower than any here, by some tenths of an eV or more, which would move or add levels on the valence band's side."], "on DD-RSH-CAM": ["Our DFT code then relaxed the perfect cell and eight of the defect's structures in DD-RSH-CAM, on the same lattice but without dispersion forces. The perfect cell's atoms hardly moved. The valence-band top and the gap of 1.15 eV are DD-RSH-CAM's by our DFT code for the crystal's own cell, whose atoms were relaxed likewise, but on a k-mesh and with its symmetry kept. That hardly changed the gap. DD-RSH-CAM's share of exact exchange falls from 100% at short range to 9% at long range, which is the inverse of the crystal's electronic permittivity, and is half way between at 0.4 Å.", "At each structure's end our DFT code searched for a lower electronic state, with the net spin free. The atoms were held in that search, so it can miss a state that is lower only once they have moved. For the states that count it found none more than 0.03 eV lower.", "With r²SCAN+rVV10, VASP also relaxed the states that are stable or nearly so in a larger supercell, of 96 atoms whose images lie 14.6 Å apart, and corrected them likewise. That changed their energies by −0.05 eV at +2, −0.02 eV at +1, −0.07 eV at 0 and −0.06 eV at −1. In that cell they and the perfect crystal were last relaxed with four k-points in place of one, which by itself changed their energies by up to 0.07 eV. DD-RSH-CAM wasn't run in that cell, and its energies at those charges are given the same changes. Any other charge takes the change of the nearest one that was repeated.", "As the Fermi level rises through the gap, the defect's charge goes from +2 to +1, then 0. (+2/+1) lies 0.13 eV above the valence-band top and 1.02 eV below the conduction-band bottom. (+1/0) lies 0.82 eV above the valence-band top and 0.34 eV below the conduction-band bottom. No negative state was found to be stable in the gap (though the crossing (0/−1) lies only 0.08 eV inside the conduction band).", "Counting from the valence-band top, the study from r²SCAN+rVV10's energies, in HSE06's gap of 1.0 eV, has (+2/+1) at 0.12 eV; (+1/0) at 0.63 eV. That puts (+2/+1) 0.92 eV and (+1/0) 0.41 eV below HSE06's conduction-band bottom.", "At a charge of +2, it has 2 As at 1.88 Å and 1 Al at 1.91 Å, and one Al atom has moved 0.9 Å away from it. At a charge of +1, with one unpaired electron and 51% of the atoms' spin on one C, it has 1 Al at 1.89 Å and 2 As at 1.91 Å, and one Al atom has moved 0.8 Å away from it. At a charge of 0, with two unpaired electrons and 63% of the atoms' spin on one C and one As, it has 1 As at 1.84 Å and 1 Al at 1.92 Å, and one As atom has moved 1.0 Å away from it.", "At a charge of −2 it can rearrange, but the best such structure that was found misses being stable by 0.75 eV where it comes nearest: it has 1 As at 1.99 Å and 3 In at 2.16 to 2.20 Å, and one As atom has moved 1.5 Å away from it.", "The defect's own relaxation in DD-RSH-CAM gained 0.02 eV at +4, 0.01 eV at +3, 0.01 eV at +2, 0.00 eV at +1, 0.01 eV at 0, 0.01 eV at −1 and 0.01 eV at −2.", "At a charge of 0 the defect can capture a hole from the valence-band top, which frees 0.82 eV. The atoms then rearrange, by 15.2 amu^½ Å in mass-weighted distance, and give 0.59 eV to phonons, so the emission peaks at 0.22 eV. Of that relaxation, 0.04 eV is the correction for the cell's size, mostly for the ions' polarisation beyond it. The motion and its forces are only those within the cell. An atom moves by 1.5 Å or more, even to the nearest copy of the final structure. Any error in DD-RSH-CAM's gap passes into these energies. So this capture's relaxation probably includes a step from one well to another, which one pair of parabolas doesn't describe, and no phonon energy, Huang–Rhys factor, barrier or width is given. By these energies so much of what the capture frees goes to phonons that it would hardly give light, so its peak is only for information. This hybrid's light, as it's calculated here, wasn't checked against measurement.", "The search can miss holes that are trapped on separate anions, and the hybrid was given a further start for them only where its notes say so, on one choice of atoms. So a state with several holes may lie lower than any here, by some tenths of an eV or more, which would move or add levels on the valence band's side."]}, "run_times": ["HSE06 single point, with a search for lower states, in our DFT code, 2 runs (48 to 49 atoms): 304 to 1,134 s each on 8 vCPUs (Intel Xeon).", "HSE06 relaxation, with a search for lower states, in our DFT code, 10 runs (48 to 49 atoms): 327 to 2,301 s each on 8 vCPUs (AMD EPYC, Intel Xeon).", "HSE06 band edges of the host in our DFT code, 2 runs (8 atoms): 15 to 27 s each on 16 vCPUs (Intel Xeon).", "HSE06 relaxation of the host's own cell in our DFT code (8 atoms): 22 s on 8 vCPUs (Intel Xeon).", "DD-RSH-CAM single point, with a search for lower states, in our DFT code, 2 runs (48 to 49 atoms): 290 to 696 s each on 8 vCPUs (AMD EPYC, Intel Xeon).", "DD-RSH-CAM relaxation, with a search for lower states, in our DFT code, 10 runs (48 to 49 atoms): 138 to 2,779 s each on 8 vCPUs (AMD EPYC, Intel Xeon).", "DD-RSH-CAM band edges of the host in our DFT code, 2 runs (8 atoms): 15 to 18 s each on 16 vCPUs (AMD EPYC).", "DD-RSH-CAM relaxation of the host's own cell in our DFT code (8 atoms): 57 s on 8 vCPUs (Intel Xeon).", "HSE06 single point of a reference in our DFT code (4 atoms): 16 s on 8 vCPUs (AMD EPYC).", "r²SCAN+rVV10 single point, with a search for lower states, in our DFT code, 4 runs (48 to 49 atoms): 44 to 182 s each on 8 vCPUs (AMD EPYC, Intel Xeon).", "r²SCAN+rVV10 single point of a reference in our DFT code (4 atoms): 4 s on 8 vCPUs (AMD EPYC).", "G₀W₀ of the host in our DFT code (8 atoms): 101 s on 16 vCPUs (Intel Xeon).", "G₀W₀ of a doped supercell in our DFT code (49 atoms): 148 s on 16 vCPUs (Intel Xeon)."]}